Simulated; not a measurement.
{"formula": "Ti2AuGa2", "space_group": "P4/mbm", "property": "orbital make-up of the electronic states", "method": {"name": "r²SCAN, with Löwdin's projections of the states", "program": "our DFT code", "known_error": "In our tests on 61 crystals, our DFT code and VASP agreed within 0.05 eV on a centre and 1 point on a share nine times in ten, but another choice of orbitals often changes a share by 10 to 60% of itself, and typically moves a centre by 0.1 eV, or by 0.3 for an early metal's d and 0.7 for a metal's p."}, "notes": ["Our DFT code projects the states on free atoms' orbitals, made orthogonal by Löwdin's method, and our own script averages over energy, so counts and shares are approximate.", "A shell's centre is the mean energy of the middle 80% of its filled states, over all its element's atoms, and its marks are the means around their 10% and 90% points. Its count includes its share of the bonds, so a formally empty shell has one too.", "Energies are from the Fermi level, and states are counted down to −12 eV, or −17 for Ti 3d, Ga 4s and Ga 4p. A shell may have gaps between its marks, so its centre is a mean and needn't be a level. Weight in a distant band can pull a mark far out, and the centre too.", "Densities of states are of both spins, and are converged to about 5%, except beside narrow peaks and in dips. Those at the Fermi level are averaged over about 0.1 eV, so beside a steep edge they take in its tail.", "The rest of the states lies in shells that aren't named, such as most elements' outer s, or in no orbital, as between the atoms. Most metals' empty p shells aren't projected on, so their neighbours' counts and shares take in part of that weight.", "These states are calculated without spin–orbit coupling, which would split Au 5d."], "structure": {"cell": {"a": 6.452, "c": 3.912}, "sites": [["Ti", "4g", 0.1627, 0.6627, 0], ["Au", "2b", 0, 0, 0.5], ["Ga", "4h", 0.3653, 0.8653, 0.5]], "relaxed_in": "r²SCAN", "starting_structure": "a calculated one from the Alexandria database"}, "values": {"filled_shells": {"Ti 3d": {"electrons_per_atom": 2.9, "centre_eV": -1.6, "lower_mark_eV": -5.2, "upper_mark_eV": -0.3}, "Au 5d": {"electrons_per_atom": 9.5, "centre_eV": -5.6, "lower_mark_eV": -6.8, "upper_mark_eV": -4.1}, "Ga 4s": {"electrons_per_atom": 1.2, "centre_eV": -7.43, "lower_mark_eV": -9.9, "upper_mark_eV": -3.1}, "Ga 4p": {"electrons_per_atom": 2.6, "centre_eV": -3.49, "lower_mark_eV": -7.6, "upper_mark_eV": -1.2}}, "states_at_the_fermi_level_per_eV_per_atom": 0.4, "mean_states_per_eV_per_atom_in_ranges_from_the_fermi_level": {"−1.5 to 0 eV": 0.59, "−0.3 to 0 eV": 0.5, "0 to 0.3 eV": 0.72, "0 to 1.5 eV": 1.02}, "shares_at_the_fermi_level_percent": {"Ti 3d": 79, "Ga 4p": 11, "Au 5d": 5, "Ga 4s": 1, "the rest": 4}, "states_at_the_fermi_level_per_eV_per_atom_of_its_element": {"Ti 3d": 0.79, "Au 5d": 0.092, "Ga 4s": 0.009, "Ga 4p": 0.11}}, "ground_state": {"method": "r²SCAN", "program": "our DFT code", "energy_above_hull_meV_per_atom": 31, "magnetic_order": "none"}, "notes_on_the_results": {"notes": ["Within 1.5 eV of the Fermi level the density of states, per eV and atom and averaged over about 0.1 eV, is highest (1.68) at +1.20 eV. It stays above half of that from +0.68 to +1.38 eV. Within 1.5 eV of the Fermi level it is lowest (0.40) at −0.05 eV."]}, "run_times": {"this_property": ["Our DFT code, r²SCAN single point with density of states (10 atoms, 324 k-points, 1,700-point k-mesh for the density of states): 17 s on 16 vCPUs (AMD EPYC)."]}}